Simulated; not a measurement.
{"formula": "KNa3Au2Bi2", "space_group": "Pm", "property": "orbital make-up of the electronic states", "method": {"name": "r²SCAN+rVV10, with Löwdin's projections of the states", "program": "our DFT code", "known_error": "In our tests on 61 crystals, our DFT code and VASP agreed within 0.05 eV on a centre and 1 point on a share nine times in ten, but another choice of orbitals often changes a share by 10 to 60% of itself, and typically moves a centre by 0.1 eV, or by 0.3 for an early metal's d and 0.7 for a metal's p."}, "notes": ["Our DFT code projects the states on free atoms' orbitals, made orthogonal by Löwdin's method, and our own script averages over energy, so counts and shares are approximate.", "A shell's centre is the mean energy of the middle 80% of its filled states, over all its element's atoms, and its marks are the means around their 10% and 90% points. Its count includes its share of the bonds, so a formally empty shell has one too.", "Energies are from the valence-band top, and states are counted down to −12 eV, or −17 for K 3p, Bi 6s and Bi 6p. A shell may have gaps between its marks, so its centre is a mean and needn't be a level. Weight in a distant band can pull a mark far out, and the centre too.", "The shares of the highest filled and the lowest empty state are means over any states that are degenerate with them. Those within 0.3 eV can differ, since a flatter band nearby can outweigh that state.", "These states are calculated without spin–orbit coupling, which would split Au 5d and Bi 6p, and could mix or swap the make-up of the band edges.", "The remaining notes are on the crystal's structure and ground state.", "The ground state's two gaps alone don't show whether spin–orbit coupling has inverted the bands.", "Without spin–orbit coupling, the gap in r²SCAN+rVV10 of a compound of Pb, Bi or Po can be far wider than the real one, as it is in PbTe and Bi₂Te₃.", "With spin–orbit coupling a gap in r²SCAN+rVV10 is usually too narrow, unless the bands are inverted, so it needn't be nearer the real one than the gap without."], "caution": "Some of these results are doubtful; see the notes after them.", "values": {"filled_shells": {"K 3p": {"electrons_per_atom": 6.0, "centre_eV": -14.49, "lower_mark_eV": -14.5, "upper_mark_eV": -14.5}, "Au 5d": {"electrons_per_atom": 9.8, "centre_eV": -3.82, "lower_mark_eV": -4.7, "upper_mark_eV": -2.8}, "Bi 6s": {"electrons_per_atom": 1.8, "centre_eV": -10.43, "lower_mark_eV": -10.8, "upper_mark_eV": -7.1}, "Bi 6p": {"electrons_per_atom": 4.2, "centre_eV": -1.58, "lower_mark_eV": -4.3, "upper_mark_eV": -0.4}}, "shares_within_0.3_eV_of_the_valence_band_top_percent": {"Bi 6p": 72, "Au 5d": 15, "the rest": 13}, "shares_within_0.3_eV_of_the_conduction_band_bottom_percent": {"Bi 6p": 9, "Bi 6s": 2, "Au 5d": 2, "the rest": 87}, "shares_of_the_highest_filled_state_percent": {"Au 5d": 39, "Bi 6p": 36, "the rest": 25}, "shares_of_the_lowest_empty_state_percent": {"Bi 6p": 3, "Bi 6s": 2, "Au 5d": 1, "the rest": 94}}, "structure": {"cell": {"a": 5.933, "b": 5.928, "c": 6.576, "beta": 103.38}, "sites": [["K", "1a", 0, 0, 0], ["Na", "1a", 0.3826, 0, 0.6667], ["Na", "1b", 0.0639, 0.5, 0.3009], ["Na", "1b", 0.6841, 0.5, 0.6203], ["Au", "2c", 0.5425, 0.2527, 0.1533], ["Bi", "1a", 0.8249, 0, 0.4637], ["Bi", "1b", 0.2512, 0.5, 0.8425]], "relaxed_in": "r²SCAN+rVV10", "starting_structure": "a calculated one from the Open Quantum Materials Database"}, "ground_state": {"method": "r²SCAN+rVV10", "program": "our DFT code", "energy_above_hull_meV_per_atom": 18, "magnetic_order": "none"}, "notes_on_the_results": {"notes": ["The highest energy at which K 3p holds most of the states is −14.45 eV, and the next band begins 3.40 eV above that.", "The rest of the states lies in shells that aren't named, such as most elements' outer s, or in no orbital, as between the atoms. At the conduction-band bottom it is so large that the named shells are a poor description. Most metals' empty p shells aren't projected on, so their neighbours' counts and shares take in part of that weight."]}, "run_times": {"this_property": ["Our DFT code, r²SCAN+rVV10 single point with density of states (8 atoms, 5×5×5 k-mesh, 900-point k-mesh for the density of states): 55 s on 16 vCPUs (Intel Xeon)."]}}